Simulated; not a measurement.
{"formula": "PtO2N2", "space_group": "R-3m", "property": "point defect", "of": {"defect": "C on O's site"}, "method": {"name": "r²SCAN+rVV10 supercell at one k-point, searched from several starting structures in PBEsol, corrected for its size, and set against HSE06's band edges", "program": "VASP 6.6.1, with our DFT code for the band edges and the permittivity, and pydefect 0.10.1 for the correction", "known_error": "Twenty-four acceptors' levels were 0.26 eV from measured ones on average, and mostly too deep; formation energies were 0.5 eV off for Schottky and Frenkel pairs, nearly all in halides, and a like calculation of neutral oxygen vacancies was 0.8 eV off."}, "notes": ["Charges from 0 to −2 were calculated, in a supercell of 65 atoms whose images lie 10.2 Å apart. There, at one mean-value k-point, away from Γ, VASP relaxed eight defect structures with PBEsol, and then, with r²SCAN+rVV10, the best at each charge that the defect held. A relaxation stops, often at its first step in the second functional, once it is predicted to gain under 4 meV more in the first or 8 meV in the second, and that gain is counted. One that runs out of steps may have up to 50 meV left. The size correction (after Kumagai and Oba) uses a static permittivity of 2.6 to 7.6 by axis.", "Only the nearest neighbours are listed, so longer bonds may be left out. In such a compound of Pt, HSE06's gap may be too wide as well as too narrow, and the levels' depths err with it. The edges' error also passes into the formation energies of charged states, and of those with a shallow or localised carrier.", "The remaining notes are on the crystal's structure and ground state.", "In our tests on compounds of Rh, Ir, Pd, Pt or Au with oxygen or a halogen, the gap in r²SCAN+rVV10 was typically 30 to 50% narrower than HSE06's, which may itself be too wide."], "caution": "Some of these results are doubtful; see the notes after them.", "structure": {"cell": {"a": 3.134, "c": 23.612}, "sites": [["Pt", "3a", 0, 0, 0], ["O", "6c", 0, 0, 0.2942], ["N", "6c", 0, 0, 0.4768]], "relaxed_in": "r²SCAN+rVV10", "starting_structure": "a calculated one from the Alexandria database"}, "values": {"host_band_gap_eV": 3.35, "stable_charges": [0, -1], "further_charges_may_be_stable": true, "transition_levels": [{"charges": "0/-1", "above_valence_band_eV": 2.34, "below_conduction_band_eV": 1.01}], "formation_energy_with_fermi_level_at_valence_band_top_eV": {"0": 4.8, "-1": 7.13, "-2": 11.0}, "formation_energy_with_fermi_level_in_mid_gap_eV": 4.8, "growth_for_these_energies": {"chemical_potentials_from_elements_at_0_K_eV": {"C": -2.26, "O": -0.94}, "in_equilibrium_with": ["the phases into which the crystal would decompose, in its place", "solid PtO₂ from the Materials Project", "solid CO₂ from the Materials Project", "solid Pt₃O₄ from the Materials Project"]}, "unpaired_electrons": {"0": 0, "-1": 1}, "capture_of_a_carrier": {"charge_before": -1, "captures": "hole", "zero_phonon_line_eV": 2.34, "relaxation_energy_eV": 0.49, "mean_phonon_energy_meV": 62, "huang_rhys_factor": 7.9, "classical_barrier_to_nonradiative_capture_eV": 1.75, "emission_peak_if_radiative_eV": 1.85, "emission_width_at_300_K_eV": 0.45}}, "ground_state": {"method": "r²SCAN+rVV10", "program": "our DFT code", "energy_above_hull_meV_per_atom": 73, "magnetic_order": "none"}, "notes_on_the_results": {"notes": ["Aligned by the mean electrostatic potential, HSE06's valence-band top lies 0.92 eV below r²SCAN+rVV10's, and its conduction-band bottom 0.49 eV above r²SCAN+rVV10's, whose gap is 1.94 eV with the supercell's settings. These values leave out spin–orbit coupling, which widens the ground state's gap by 0.02 eV. Unless it is said below, a deep level stays put while those edges move, so its depth changes by that edge's shift.", "At a charge of −1, with one unpaired electron and 49% of the atoms' spin on one C, it has 3 Pt at 1.98 Å, where O had 3 Pt at 2.03 Å. At a charge of 0, it has 3 Pt at 1.91 Å, where O had 3 Pt at 2.03 Å, and lies 0.3 Å off the site.", "By these energies the crystal can't form from N₂ and O₂ at 1000 K and 1 bar (−1.03 eV for N and −1.10 eV for O), so, of the growths that its competing phases allow, the one that needs the least of those gases is taken, whether or not it is the best. These energies put the crystal 54 meV per atom above its competing phases of other formulas, so it is taken as level with them, which narrows the chemical potentials' range or fixes them.", "At a charge of −1 the defect can capture a hole from the valence-band top, which frees 2.34 eV. The atoms then move, by 1.7 amu^½ Å in mass-weighted distance, and give 0.49 eV to phonons, so the emission peaks at 1.85 eV. Of that relaxation, 0.07 eV is the correction for the cell's size, mostly for the ions' polarisation beyond it. The motion and its forces are only those within the cell. By the forces that set off that motion, the phonons' mean energy is 62 meV, and so the Huang–Rhys factor is 7.9. That makes the band 0.41 eV wide at half its height in the cold, and 0.45 eV at 300 K. The two states' parabolas cross 1.7 eV up, which is the classical barrier to capture without light. Any error in HSE06's gap passes into these energies. Stiff modes rule the phonons' mean energy, so the Huang–Rhys factor is a lower bound. In our tests in GaN, this method's emission peaks were 0.15 to 0.9 eV too low.", "No run was made at a positive charge, since the search stops where PBEsol shows no level of the defect's own for more holes, so such a state isn't ruled out.", "No growth is in equilibrium with so unstable a crystal. Its own atoms' chemical potentials are on average 0.05 eV higher than those that are used, and one element's may be many times that, which would shift the formation energies, but not the levels."]}, "run_times": {"this_property": ["Our DFT code, r²SCAN single point, 2 runs (5 atoms): 5 s (169 k-points) and 7 s (722 k-points) on 4 vCPUs (AMD EPYC).", "Our DFT code, r²SCAN single point with band energies, 4 runs (5 atoms): from 5 s (169 k-points, bands at 15 k-points) to 6 s (169 k-points, bands at 42 k-points) on 4 vCPUs (AMD EPYC), summing to 22 s.", "Our DFT code, HSE06 single point with band energies (5 atoms, 169 k-points, bands at 4 k-points): 29 s on 16 vCPUs (AMD EPYC).", "Our DFT code, r²SCAN DFPT Γ-point phonons, permittivity and Born charges with their ground state (5 atoms, 338 k-points, further k-points of its own for the field's response): 12 s on 16 vCPUs (AMD EPYC).", "pydefect, finite-size charge corrections, 8 runs: 2 to 3 s each on 4 vCPUs, summing to 23 s.", "Its runs, timed or not, include those on the perfect crystal, and any on an element, but not those behind its hull of competing phases."]}}